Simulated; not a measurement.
{"formula": "ScAlGe", "space_group": "Cmcm", "property": "surface energy and work function", "of": {"face": "(0 1 0)", "termination": "half a plane of Al, with Ge at 1.15 Å beneath it as cut"}, "method": {"name": "r²SCAN on a slab", "program": "dft", "known_error": "In our r²SCAN tests, work functions were 0.2 eV too low on average and up to 0.7 (37 faces of 16 crystals), and five elements' mean surface energies within 21% of measurement; compounds' are untested."}, "notes": ["The surface stress is rough: in our test on one face of a metal, it went from 0.8 to 1.9 N/m with the mesh and the thickness.", "The cut leaves half of one plane on each side, and a face that ends in a whole plane can have very different values.", "The cut breaks 27.8 Sc–Al (3.03 to 3.40 Å), 18.5 Al–Ge (2.65 Å) and 9.3 Sc–Ge (3.01 Å) bonds per nm², for the two new faces together.", "The slab is bare and stoichiometric. A learned potential (PET-OMat) chose its cut and starting positions, from which r²SCAN relaxed it. A reconstruction may have been missed, and no other thickness was tried."], "values": {"surface_energy_J_per_m2": 1.31, "work_function_eV": 4.23, "tensile_surface_stress_averaged_over_directions_N_per_m": 0.6, "outer_atoms_move_out_from_slab_middle_A": {"Al": -0.33}}, "structure": {"cell": {"a": 3.916, "b": 9.935, "c": 5.513}, "sites": [["Sc", "4c", 0, 0.3126, 0.25], ["Al", "4a", 0, 0, 0], ["Ge", "4c", 0, 0.6154, 0.25]], "relaxed_in": "r²SCAN", "starting_structure": "a calculated one from the Materials Project", "slab": {"atoms": 36, "thickness_A": 14.9, "surface_cell": {"a": 5.51, "b": 7.83, "gamma": 90.0}}}, "ground_state": {"method": "r²SCAN", "program": "dft", "energy_above_hull_meV_per_atom": 0, "magnetic_order": "none"}, "notes_on_the_results": {"notes": ["Another cut of this face gives 1.34 J/m²."]}, "run_times": {"this_property": ["The learned potential PET-OMat, first guess at the structure, which DFT may not use (6 atoms): 9 s on 4 vCPUs (AMD EPYC).", "The learned potential PET-OMat, screening and relaxations of candidate slabs, 3 runs (at most 112 atoms): from 32 s (1 face) to 1.8 min (12 faces) on 16 vCPUs (AMD EPYC), summing to 2.9 min.", "r²SCAN relaxation in a fixed cell, 5 runs (cell with vacuum): from 18 s (18 atoms, 70 k-points, 4 steps) to 38 s (36 atoms, 35 k-points, 6 steps) on 16 vCPUs (AMD EPYC), summing to 2.4 min.", "r²SCAN single point, 10 runs: from 10 s (6 atoms, 1,960 k-points) to 62 s (36 atoms, 88 k-points, cell with vacuum) on 16 vCPUs (AMD EPYC), summing to 4.3 min.", "Together these used 2.6 vCPU-hours.", "These runs were for 5 cuts of its faces together."]}}